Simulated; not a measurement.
{"formula": "CuIn3Sb2Te2", "space_group": "P-4m2", "property": "shifts of the vibrations at Γ with pressure", "method": {"name": "harmonic modes at Γ, from force constants by displacements in r²SCAN+rVV10, in cells with 1% less and more volume, with the shape and atoms relaxed", "program": "The DFT code, with our own scripts for the modes and their slopes", "known_error": "In our tests on 14 insulators without moments, half of 62 measured slopes, all under 10 cm⁻¹ per GPa, were met within 0.4, and nine in ten within 1.1."}, "notes": ["A Grüneisen parameter is −d ln ν/d ln V, and a slope is that times the frequency over the bulk modulus, both at zero pressure and 0 K.", "Under 50 cm⁻¹ neither a Grüneisen parameter nor a slope counts as a value, since a small error in the forces can change them much.", "In our tests, two codes' Grüneisen parameters differed by up to 0.15 for lines above 170 cm⁻¹, and mostly by up to 0.4 for those from 90 to 150, and none under 90 was compared. For a line near 90 cm⁻¹ that pressure softens fast, they were −5.9 and −4.4.", "Polar modes are taken at their transverse frequencies.", "The values leave out spin–orbit coupling.", "The remaining notes are on the crystal's structure and ground state.", "r²SCAN+rVV10 puts Cu's and Ag's filled d levels too high, so such a compound's gap is typically 0.6 to 1.1 eV too narrow, and can close.", "With spin–orbit coupling a gap in r²SCAN+rVV10 is usually too narrow, so it needn't be nearer the real one than the gap without."], "structure": {"cell": {"a": 4.518, "c": 12.637}, "sites": [["Cu", "1a", 0, 0, 0], ["In", "1d", 0, 0, 0.5], ["In", "2f", 0.5, 0.5, 0.2373], ["Sb", "2g", 0, 0.5, 0.3683], ["Te", "2g", 0, 0.5, 0.8983]], "relaxed_in": "r²SCAN+rVV10", "starting_structure": "a calculated one, made by putting other elements into a structure from the Materials Project or the Crystallography Open Database and relaxing it with the learned potential PET-OMat"}, "values": {"highest_mode_slope_cm-1_per_GPa": 4.5, "highest_mode_gruneisen_parameter": 1.18, "least_gruneisen_parameter_of_modes_from_50_cm-1": 1.18, "modes": [{"frequency_cm-1": 34, "symmetry": "E", "allowed_in": "Raman and infrared", "gruneisen_parameter": null, "slope_cm-1_per_GPa": null, "kinetic_energy_and_motion": "In 51%, Sb 41%"}, {"frequency_cm-1": 37, "symmetry": "E", "allowed_in": "Raman and infrared", "gruneisen_parameter": null, "slope_cm-1_per_GPa": null, "kinetic_energy_and_motion": "In 39%, Sb 25%, Te 25%"}, {"frequency_cm-1": 48, "symmetry": "E", "allowed_in": "Raman and infrared", "gruneisen_parameter": null, "slope_cm-1_per_GPa": null, "kinetic_energy_and_motion": "Te 47%, In 34%, Cu 18%"}, {"frequency_cm-1": 82, "symmetry": "A1", "allowed_in": "Raman", "gruneisen_parameter": 1.5, "slope_cm-1_per_GPa": 2.6, "kinetic_energy_and_motion": "In 43%, Te 36%, Sb 21%"}, {"frequency_cm-1": 88, "symmetry": "B2", "allowed_in": "Raman and infrared", "gruneisen_parameter": 1.4, "slope_cm-1_per_GPa": 2.5, "kinetic_energy_and_motion": "Te 28%, Sb 25%, Cu 25%"}, {"frequency_cm-1": 132, "symmetry": "B2", "allowed_in": "Raman and infrared", "gruneisen_parameter": 2.0, "slope_cm-1_per_GPa": 5.3, "kinetic_energy_and_motion": "Cu 67%, Te 19%; stretches Cu–Te"}, {"frequency_cm-1": 144, "symmetry": "A1", "allowed_in": "Raman", "gruneisen_parameter": 1.4, "slope_cm-1_per_GPa": 4.1, "kinetic_energy_and_motion": "Sb 52%, Te 46%"}, {"frequency_cm-1": 155, "symmetry": "E", "allowed_in": "Raman and infrared", "gruneisen_parameter": 2.1, "slope_cm-1_per_GPa": 6.8, "kinetic_energy_and_motion": "Te 46%, In 31%, Cu 23%; stretches Cu–Te"}, {"frequency_cm-1": 159, "symmetry": "E", "allowed_in": "Raman and infrared", "gruneisen_parameter": 2.7, "slope_cm-1_per_GPa": 8.8, "kinetic_energy_and_motion": "Te 48%, Cu 37%; stretches Cu–Te"}, {"frequency_cm-1": 168, "symmetry": "B2", "allowed_in": "Raman and infrared", "gruneisen_parameter": 1.2, "slope_cm-1_per_GPa": 4.4, "kinetic_energy_and_motion": "In 74%, Te 25%"}, {"frequency_cm-1": 177, "symmetry": "E", "allowed_in": "Raman and infrared", "gruneisen_parameter": 1.5, "slope_cm-1_per_GPa": 5.5, "kinetic_energy_and_motion": "Sb 54%, In 45%"}, {"frequency_cm-1": 180, "symmetry": "E", "allowed_in": "Raman and infrared", "gruneisen_parameter": 1.32, "slope_cm-1_per_GPa": 4.9, "kinetic_energy_and_motion": "Sb 51%, In 49%"}, {"frequency_cm-1": 185, "symmetry": "B2", "allowed_in": "Raman and infrared", "gruneisen_parameter": 1.25, "slope_cm-1_per_GPa": 4.8, "kinetic_energy_and_motion": "In 52%, Sb 47%"}, {"frequency_cm-1": 187, "symmetry": "A1", "allowed_in": "Raman", "gruneisen_parameter": 1.18, "slope_cm-1_per_GPa": 4.5, "kinetic_energy_and_motion": "In 56%, Sb 26%, Te 18%"}], "bulk_modulus_GPa": 48, "percent_change_of_axes_for_1_percent_of_volume": {"a": 0.34, "c": 0.33}}, "ground_state": {"method": "r²SCAN+rVV10", "program": "dft", "energy_above_hull_meV_per_atom": 13, "magnetic_order": "none"}, "notes_on_the_results": {"notes": ["A separate calculation of its harmonic spectrum, by frozen waves, found no imaginary mode at its own wavevectors."]}, "run_times": {"this_property": ["r²SCAN+rVV10 relaxation in a fixed cell, 5 runs (8 atoms, 144 k-points): from 7 s (1 step) to 15 s (5 steps) on 16 vCPUs (AMD EPYC), summing to 63 s.", "r²SCAN+rVV10 finite-difference Γ-point phonons with their ground state (8 atoms, 144 k-points): 4.2 min on 4 vCPUs (Intel Xeon 6975P-C).", "r²SCAN+rVV10 finite-difference Γ-point phonons with their ground state, 2 runs (8 atoms, 588 k-points): 4.3 to 7.5 min each on 16 vCPUs.", "r²SCAN+rVV10 finite-difference Γ-point phonons with their ground state (8 atoms, 588 k-points): 13 s on one H100 GPU.", "Together these used 3.7 vCPU-hours and 13 s of an H100."]}}